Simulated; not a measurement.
{"formula": "Sm2O2(CN2)", "space_group": "P-3m1", "property": "point defect", "of": {"defect": "Sm vacancy"}, "method": {"name": "r²SCAN supercell at one k-point, searched from several starting structures in PBEsol, corrected for its size, and set against HSE06's band edges", "program": "VASP 6.6.1, with our DFT code for the band edges and the permittivity, and pydefect 0.10.1 for the correction"}, "notes": ["Charges from +1 to −3 were calculated, in a supercell of 63 atoms whose images lie 10.6 Å apart. There, at one mean-value k-point, away from Γ, VASP relaxed 32 defect structures with PBEsol, and then, with r²SCAN, the best at each charge that the defect held. A relaxation stops, often at its first step in the second functional, once it is predicted to gain under 4 meV more in the first or 8 meV in the second, and that gain is counted. One that runs out of steps may have up to 50 meV left. The size correction (after Kumagai and Oba) uses a static permittivity of 10.5 to 12.1 by axis.", "Only the nearest neighbours are listed, so longer bonds may be left out.", "The remaining notes are on the crystal's structure and ground state.", "Sm is calculated as trivalent, with its 4f electrons held in the core, so their moment and levels are left out. Its PAW file is pslibrary's, regenerated with an added f projector that was set by agreement with VASP.", "Sm's empty 4f level may really lie below the conduction band, and narrow the gap.", "The gap in r²SCAN is usually too narrow, unless a real 4f level lies inside it."], "caution": "Some of these results are doubtful; see the notes after them.", "structure": {"cell": {"a": 3.828, "c": 8.269}, "sites": [["Sm", "2d", "1/3", "2/3", 0.3207], ["C", "1a", 0, 0, 0], ["O", "2d", "1/3", "2/3", 0.6031], ["N", "2c", 0, 0, 0.1485]], "relaxed_in": "r²SCAN", "starting_structure": "a calculated one from the Materials Project"}, "values": {"stable_charges": null, "transition_levels": null, "formation_energy_with_fermi_level_at_valence_band_top_eV": null, "formation_energy_with_fermi_level_in_mid_gap_eV": null}, "ground_state": {"method": "r²SCAN", "program": "our DFT code", "energy_above_hull_meV_per_atom": 0, "magnetic_order_without_4f_moments": "none"}, "notes_on_the_results": {"notes": ["The band edges are HSE06's, by our DFT code, 5.0 eV apart. Aligned by the mean electrostatic potential, HSE06's valence-band top lies 0.54 eV below r²SCAN's, and its conduction-band bottom 0.29 eV above r²SCAN's, whose gap is 4.22 eV with the supercell's settings. The 4f electrons of Sm are held in the core, so any band edge, level or trapping that they would bring is left out. Unless it is said below, a deep level stays put while those edges move, so its depth changes by that edge's shift.", "The defect's levels aren't settled, since at a charge of −2 a run didn't finish or didn't settle.", "The study goes on without counting those runs of the defect, so none of the numbers below is settled. As the Fermi level rises through the gap, the defect's charge goes from +1 to −2, then −3. (+1/−2) isn't settled: at a charge of 0, its hole might trap itself in so polar a crystal, and no distortion that would trap it was calculated. The charge of +1 may not be stable at all, since the state at a charge of 0 may lie lower. (−2/−3) lies 1.63 eV above the valence-band top and 3.42 eV below the conduction-band bottom: its hole traps itself on a single O (one with 3 Sm neighbours). That comes from the closed shell's own orbital, counted from the band edge, which avoids the self-interaction that spreads such a carrier. This level moves with that edge, so HSE06's shift is no part of its depth.", "At a charge of −3, its 4 nearest O (at first 2.30 to 2.34 Å away) move about 0.2 Å outwards, and its 3 nearest N (at first 2.63 Å away) move about 0.45 Å outwards. At a charge of +1, one N atom nearby moves 2.2 Å, into the empty site, and then has 2 O at 1.25 to 1.31 Å. At a charge of −2 the defect has the trapped hole. 73% of its orbital is on one O. The O's 3 bonds to Sm, of 2.21 Å, lengthen by 0.11 Å.", "Formation energy, not settled: 6.42 eV with the Fermi level in mid-gap (8.85 eV at the valence-band top and −1.15 eV at the conduction-band bottom), under the conditions of growth that favour the defect most, with a chemical potential, counted from the element at 0 K, of −2.79 eV for Sm, in equilibrium with elemental C, N₂ gas at 1000 K and 1 bar and solid Sm₂O₃ from the Materials Project. Under the conditions that favour it least, it costs 0.49 eV more. Where the energy is below zero, the defect would form until it had moved the Fermi level.", "At a charge of −2 the defect can capture an electron from the conduction-band bottom, which frees 3.42 eV. Its luminescence isn't settled, since its levels aren't, so these numbers are only for information. The atoms then move, by 2.3 amu^½ Å in mass-weighted distance, and give 1.00 eV to phonons, so the emission peaks at 2.41 eV. Of that relaxation, 0.40 eV is the correction for the cell's size, mostly for the ions' polarisation beyond it. The motion and its forces are only those within the cell. By the forces that set off that motion, the phonons' mean energy is 51 meV, and so the Huang–Rhys factor is 20. That makes the band 0.53 eV wide at half its height in the cold, and 0.61 eV at 300 K. The two states' parabolas cross 1.5 eV up, which is the classical barrier to capture without light. Any error in HSE06's gap passes into these energies.", "At a charge of −2 at least one starting structure didn't settle, or rearranged the whole cell, and is left out. At a charge of −1 or above, the vacancy's holes can bond the anions around it in many ways. So further starting structures brought those anions together, or moved one towards the empty site. The most promising new structures, if any, were also relaxed in r²SCAN, and count where it finds them clearly lower. A still lower one isn't ruled out.", "These further numbers aren't settled. A state at a charge of 0 isn't counted, since this method can't put a further, loosely held hole on the same footing as the trapped first one. If it is counted, then by r²SCAN's own states, at +1, 0, −1, −2 and −3, without the trapped one, the metastable (0/−1) lies 0.98 eV above the valence-band top, and (+1/−3) lies 1.28 eV above the valence-band top."], "on_the_method": {"known_error": "This sort of defect wasn't checked systematically, but donors' levels deeper than 0.1 eV were 0.4 eV from measured ones on average, and anion vacancies' 0.6 eV; formation energies were 0.5 eV off for Schottky and Frenkel pairs, nearly all in halides, and a like calculation of neutral oxygen vacancies was 0.8 eV off."}}, "run_times": {"this_property": ["Our DFT code, r²SCAN single point (7 atoms, 108 k-points): 4 s on 4 vCPUs (Intel Xeon).", "Our DFT code, HSE06 single point with band energies (7 atoms, 75 k-points, bands at 2 k-points): 15 s on 16 vCPUs (Intel Xeon).", "Our DFT code, r²SCAN single point with band energies (7 atoms, 243 k-points, bands at 4 k-points): 6 s on 4 vCPUs (Intel Xeon).", "Our DFT code, r²SCAN DFPT Γ-point phonons, permittivity and Born charges with their ground state (7 atoms, 108 k-points, 144-point k-mesh for the field's response in a reduced basis, 400-point k-mesh for the sum of the electric susceptibility): 2.1 min on 4 vCPUs (AMD EPYC).", "pydefect, finite-size charge corrections, 45 runs: 1 to 5 s each on 4 vCPUs, summing to 1.9 min.", "Its runs, timed or not, include those on the perfect crystal, and any on an element, but not those behind its hull of competing phases."]}}